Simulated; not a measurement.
{"material": "amorphous Zn₆₀Ga₁₅Sn₁₄In₁₁ oxide", "family": "amorphous oxide semiconductors", "design": {"base": "Zn", "second": "Sn", "second_percent": 14, "third": "Ga", "third_percent": 15, "fourth": "In", "fourth_percent": 11}, "nominal_atomic_percent": {"Ga": 6.61, "In": 4.85, "O": 55.95, "Sn": 6.17, "Zn": 26.43}, "method": "One cell of this glass, which learned potentials quenched from the melt and DFT then relaxed. One cell's values scatter about the glass's. Springs kept the hot anions from pairing. So fast a quench leaves more disorder than a real glass has, and the composition may really crystallise or unmix. VASP then calculated the cells in r²SCAN+rVV10 at one k-point, without spin. A cell counts as relaxed if no force is over 0.15 eV/Å. A learned potential proposes how the ions follow a strain or a field, and directions in which it slides are pinned. That can leave one cell's modulus a fifth too high. The moduli are Voigt's averages, an upper bound. Neighbours are counted within 1.32 times the cation's usual distance to its three nearest anions, and their means are over the cations. The mean bond length averages each kind of bond's median. The formation energy is from the elements' crystals and molecules, whose runs had their own cutoff and k-meshes, with no correction. The electrons' responses are plain r²SCAN's. ε∞ is from our DFT code, by perturbation theory on a 3×3×3 mesh, with the cells as VASP had relaxed them. The ions' part of κ is VASP's, with Born charges from a finite field at one k-point. The spectrum is VASP's, of independent electrons on a 3×3×3 mesh, with the empty bands raised by HSE06's shift. Tauc's line is fitted where α is 30,000 to 200,000 per cm, and no gap is given where it ends well below the cells' lowest transitions. The index is at 633 nm, from our DFT code's ε∞, with that spectrum's dispersion.", "check_against_measurements": {"summary": "Against measurements on dense films and bulk glasses of oxides and oxynitrides, this method's mean error, and its root-mean-square error in a change, were: density 1% low and 5% (45 cases); Young's modulus 18% low and 21% (29 cases); index 1% high and 3% (34 cases); dielectric constant κ 3% low and 37% (76 cases); Tauc gap 13% low and 23% (31 cases, and 1 with no value). Over amorphous materials of all sorts, they were 1% high and 2% for 50 bond lengths, and 1% high and 13% for 53 coordination numbers. No formation energy or thermal conductivity was compared. Those cases had ε∞ from VASP's finite field at one k-point, so the index and κ with our DFT code's ε∞ haven't been compared with measurements.", "properties": {"density": {"bar": "met", "least_change_taken_as_resolved": "12%"}, "Young's modulus": {"bar": "missed, with an error in a change of 21% (23% among films), against a bar of 11% and 64% for predicting no change", "least_change_taken_as_resolved": "26%"}, "refractive index": {"bar": "missed, with an error in a change of 4.1% among films, against a bar of 3.5% and 19% for predicting no change", "least_change_taken_as_resolved": "7%"}, "dielectric constant κ": {"bar": "missed, with an error in a change of 37% (45% among films), against a bar of 15% and 90% for predicting no change", "least_change_taken_as_resolved": "57%"}, "mean bond length": {"bar": "missed, with an error in a change of 2.7% among films, against a bar of 2% and 22% for predicting no change", "least_change_taken_as_resolved": "4%"}, "mean coordination number": {"bar": "missed, with an error in a change of 13% (15% among films), against a bar of 10% and 69% for predicting no change", "least_change_taken_as_resolved": "17%"}}}, "atoms_in_the_cell": {"Ga": 7, "In": 5, "O": 57, "Sn": 6, "Zn": 27}, "density_g_per_cm3": 5.948, "youngs_modulus_gpa": 118.444, "mean_coordination": 4.756, "mean_bond_length_angstrom": 2.022, "formation_energy_ev_per_atom": -1.708, "static_dielectric_constant": 13.143, "refractive_index": 2.118, "bulk_modulus_gpa": 112.343, "shear_modulus_gpa": 44.72, "electronic_dielectric_constant": 4.233, "hse06_gap_between_levels_at_gamma_ev": 2.421, "failures": [], "structure_from_the_learned_potential": {"cubic_cell_side_angstrom": 10.783, "positions_angstrom": {"Ga": [[7.173, 9.671, 10.473], [1.835, 3.93, 1.57], [7.351, 5.212, 6.021], [1.452, 8.79, 0.772], [0.39, 7.606, 8.628], [3.085, 8.992, 4.137], [1.734, 10.627, 8.97]], "In": [[1.428, 3.368, 4.618], [3.014, 6.322, 6.492], [5.443, 4.287, 8.833], [7.691, 2.032, 9.76], [9.025, 4.883, 8.568]], "O": [[3.863, 5.609, 4.57], [2.039, 10.335, 7.175], [3.791, 4.422, 7.391], [9.473, 1.764, 0.276], [10.738, 3.974, 1.137], [2.622, 0.009, 4.128], [0.399, 1.076, 9.135], [3.036, 8.335, 0.049], [1.244, 4.929, 3.159], [8.401, 10.53, 9.154], [5.832, 8.946, 0.903], [6.781, 0.79, 0.436], [10.071, 6.838, 4.008], [2.155, 2.421, 2.675], [4.896, 8.586, 4.183], [10.644, 2.085, 3.89], [7.633, 4.199, 10.025], [2.22, 8.22, 5.586], [10.164, 0.2, 6.469], [9.113, 5.102, 6.493], [7.865, 3.358, 2.206], [3.96, 0.485, 1.398], [6.036, 2.098, 8.326], [4.579, 7.618, 7.067], [5.827, 5.86, 1.929], [0.708, 9.188, 9.649], [2.142, 2.941, 10.744], [8.737, 2.605, 7.944], [6.983, 6.395, 4.744], [7.491, 9.023, 3.769], [10.565, 9.894, 3.956], [4.725, 10.602, 6.383], [0.211, 3.952, 8.723], [7.644, 0.363, 6.01], [4.979, 6.329, 9.676], [8.758, 9.392, 0.795], [0.208, 7.526, 1.287], [9.904, 6.586, 9.432], [3.529, 2.426, 4.962], [3.43, 0.382, 9.438], [5.707, 0.406, 3.611], [6.766, 5.69, 7.758], [6.479, 3.625, 5.726], [1.367, 2.383, 6.542], [3.01, 5.36, 1.153], [4.976, 3.305, 10.575], [10.251, 8.357, 7.137], [0.808, 10.472, 1.23], [1.342, 5.099, 6.013], [5.143, 2.855, 2.595], [2.3, 8.092, 2.776], [7.388, 7.737, 9.914], [8.598, 6.339, 1.733], [8.457, 0.894, 3.013], [2.001, 6.727, 8.425], [7.185, 8.656, 6.842], [5.671, 9.552, 9.146]], "Sn": [[0.248, 2.749, 10.276], [8.777, 9.815, 7.346], [6.267, 9.802, 5.307], [3.847, 1.411, 3.175], [6.098, 7.586, 8.354], [6.78, 1.705, 2.26]], "Zn": [[3.751, 1.841, 10.765], [9.632, 2.588, 2.255], [3.504, 9.135, 7.01], [7.217, 2.179, 6.731], [8.933, 9.839, 2.65], [5.394, 6.446, 3.763], [4.597, 3.911, 5.536], [10.501, 5.998, 5.603], [2.723, 6.196, 2.983], [2.777, 1.021, 6.093], [4.245, 9.816, 0.035], [5.857, 9.436, 2.639], [9.2, 7.488, 0.23], [0.628, 9.467, 5.893], [0.934, 0.569, 2.945], [5.949, 7.066, 0.467], [4.743, 4.366, 1.344], [7.557, 4.864, 1.11], [10.443, 5.753, 2.182], [8.208, 7.126, 3.511], [5.099, 0.422, 8.271], [10.054, 10.62, 10.667], [0.354, 8.198, 3.204], [3.065, 6.54, 10.131], [1.841, 3.993, 7.649], [9.395, 0.804, 4.752], [10.478, 1.94, 7.41]]}}, "structure_relaxed_by_dft": {"cubic_cell_side_angstrom": 10.751, "positions_angstrom": {"Ga": [[7.158, 9.631, 10.437], [1.821, 3.918, 1.582], [7.361, 5.178, 5.972], [1.457, 8.763, 0.781], [0.412, 7.547, 8.599], [3.087, 8.974, 4.11], [1.73, 10.587, 8.946]], "In": [[1.368, 3.417, 4.655], [3.019, 6.298, 6.449], [5.421, 4.265, 8.796], [7.658, 2.029, 9.733], [8.982, 4.863, 8.527]], "O": [[3.853, 5.589, 4.539], [2.044, 10.297, 7.149], [3.784, 4.411, 7.358], [9.423, 1.749, 0.281], [10.684, 3.958, 1.16], [2.596, 0.013, 4.14], [0.402, 1.075, 9.123], [3.02, 8.316, 10.745], [1.252, 4.93, 3.161], [8.399, 10.474, 9.116], [5.81, 8.905, 0.892], [6.747, 0.773, 0.423], [10.051, 6.849, 4.034], [2.103, 2.393, 2.685], [4.894, 8.548, 4.153], [10.569, 2.119, 3.941], [7.605, 4.186, 9.993], [2.222, 8.18, 5.555], [10.162, 0.15, 6.48], [9.122, 5.089, 6.459], [7.813, 3.352, 2.2], [3.951, 0.473, 1.414], [6.017, 2.102, 8.287], [4.58, 7.587, 7.023], [5.81, 5.841, 1.922], [0.672, 9.148, 9.594], [2.135, 2.935, 10.718], [8.705, 2.59, 7.917], [6.967, 6.4, 4.735], [7.477, 9.011, 3.754], [10.542, 9.886, 3.935], [4.731, 10.565, 6.356], [0.194, 3.96, 8.732], [7.647, 0.336, 5.994], [4.969, 6.295, 9.632], [8.737, 9.354, 0.794], [0.213, 7.483, 1.281], [9.86, 6.559, 9.389], [3.494, 2.435, 4.955], [3.433, 0.378, 9.408], [5.683, 0.414, 3.622], [6.75, 5.64, 7.714], [6.488, 3.588, 5.645], [1.352, 2.406, 6.553], [2.996, 5.354, 1.14], [4.979, 3.283, 10.541], [10.246, 8.211, 7.029], [0.809, 10.458, 1.215], [1.294, 5.152, 6.022], [5.104, 2.848, 2.592], [2.302, 8.093, 2.726], [7.381, 7.694, 9.875], [8.577, 6.323, 1.746], [8.422, 0.896, 3.003], [2.015, 6.658, 8.4], [7.191, 8.585, 6.806], [5.67, 9.506, 9.09]], "Sn": [[0.235, 2.74, 10.268], [8.774, 9.732, 7.318], [6.262, 9.756, 5.288], [3.816, 1.412, 3.187], [6.093, 7.537, 8.315], [6.741, 1.695, 2.251]], "Zn": [[3.744, 1.829, 10.738], [9.582, 2.589, 2.282], [3.514, 9.11, 6.989], [7.199, 2.157, 6.691], [8.928, 9.819, 2.635], [5.387, 6.442, 3.745], [4.6, 3.89, 5.509], [10.463, 6.252, 5.768], [2.727, 6.197, 2.961], [2.745, 1.039, 6.09], [4.241, 9.785, 0.027], [5.84, 9.437, 2.613], [9.184, 7.456, 0.231], [0.651, 9.437, 5.844], [0.909, 0.607, 2.936], [5.933, 7.03, 0.457], [4.725, 4.353, 1.338], [7.534, 4.861, 1.101], [10.403, 5.725, 2.235], [8.2, 7.133, 3.509], [5.091, 0.422, 8.237], [10.019, 10.583, 10.617], [0.353, 8.179, 3.188], [3.06, 6.489, 10.11], [1.81, 4.043, 7.659], [9.346, 0.805, 4.767], [10.441, 1.927, 7.395]]}}, "run_times": ["r²SCAN response to a field in our DFT code, 4 runs (98 to 102 atoms): 25 to 34 s each on one H100."]}